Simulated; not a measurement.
{"formula": "RbAc2IrO6(O2)", "space_group": "P2/m", "property": "relaxed structure and formation energy", "method": {"name": "r²SCAN", "program": "The DFT code, and the DFT code for spin–orbit coupling, in r²SCAN's locally collinear form", "known_error": "On oxides and halides in our tests, it missed measured formation enthalpies by 0.07 eV per atom and volumes by 1% on average."}, "notes": ["A learned potential took the relaxation's first steps, and DFT finished it. No distortion of lower symmetry was looked for, except any that an order of spins or orbitals brings, so the crystal may be unstable against one.", "The values with spin–orbit coupling rest on a further run, with no atom moved and the spins started along c. All the others leave it out.", "The hull is built from a list of measured and predicted phases of these elements, in the same method. Most of those were relaxed by a learned potential and then loosely by DFT, which in a few left the potential's cell as it was.", "In our tests the cohesive energies of 22 transition metals missed by 0.4 eV per atom on average, and a compound carries its elements' errors in proportion.", "The states at the Fermi level are averaged over about 0.1 eV.", "A label such as O1 counts that element's sites, in the structure's order.", "The formation energy is relative to bcc Rb, fcc Ac, fcc Ir and O₂ molecules.", "Our list of phases has no other structure of this formula, so none was compared.", "Actinium has no stable isotope, so this crystal is radioactive.", "Its two gaps alone don't show whether spin–orbit coupling has inverted the bands.", "Without a U, r²SCAN can turn an insulating oxide or halide with moments into a metal.", "The magnetic orders were compared without spin–orbit coupling, which is strong on Ir, and can change which is lowest.", "r²SCAN can give a metal moments that are too large, or that the real one lacks, and can choose the wrong order."], "caution": "Some of these results are doubtful; see the notes after them.", "structure": {"cell": {"a": 4.422, "b": 5.435, "c": 7.69, "beta": 106.19}, "sites": [["Rb", "1a", 0, 0, 0], ["Ac", "2n", 0.3782, 0.5, 0.7109], ["Ir", "1c", 0, 0, 0.5], ["O", "2m", 0.3396, 0, 0.7157], ["O", "2n", 0.163, 0.5, 0.995], ["O", "4o", 0.1853, 0.2577, 0.3961]], "relaxed_in": "r²SCAN", "before_relaxation": {"source": "a calculated one from the Alexandria database", "space_group": "P2/m", "cell": {"a": 4.441, "b": 5.479, "c": 7.762, "beta": 106.17}, "sites": [["Rb", "1a", 0, 0, 0], ["Ac", "2n", 0.376, 0.5, 0.7095], ["Ir", "1c", 0, 0, 0.5], ["O", "2m", 0.3411, 0, 0.7163], ["O", "2n", 0.1648, 0.5, 0.9957], ["O", "4o", 0.1878, 0.2607, 0.3964]]}}, "values": {"formation_energy_eV_per_atom": -2.025, "energy_above_hull_meV_per_atom": 70, "cohesive_energy_eV_per_atom": 5.16, "band_gap_eV": 0.0, "states_at_fermi_level_per_eV_per_atom": 0.32, "unenhanced_sommerfeld_coefficient_mJ_per_K2_per_mol_of_atoms": 0.74, "density_g_per_cm3": 8.04, "volume_Å3_per_atom": 14.79, "magnetic_order": "antiferromagnetic", "kind_of_order_is_decided_in_this_method": false, "net_moment_μB_per_formula_unit": 0.0, "formation_energy_with_spin_orbit_eV_per_atom": -2.03, "band_gap_with_spin_orbit_eV": 0.06, "dimensions_of_bonding": 3, "is_polar": false, "nearest_neighbours_Å": {"O–O": 1.46, "Ir–O": 1.9, "Ac–O": 2.58, "Rb–O": 2.81}, "neighbours": {"Rb": "12 O at 2.81 to 3.24 Å", "Ac": "10 O at 2.58 to 2.73 Å [1 more O at 3.55 Å]", "Ir": "6 O (2 at 1.90 and 4 at 1.91 Å) [IrO₆ octahedron, angles 85 to 95°]", "O1": "1 Ir at 1.90 Å, 2 Ac at 2.72 Å and 2 Rb at 2.98 and 3.12 Å", "O2": "1 O at 1.46 Å, 2 Ac at 2.58 and 2.62 Å and 2 Rb at 2.81 Å", "O3": "1 Ir at 1.91 Å, 3 Ac (1 at 2.65, 1 at 2.68 and 1 at 2.73 Å) and 1 Rb at 3.24 Å"}, "shortest_distances_of_other_pairs_Å": {"Ac–Ir": 3.36, "Ac–Ac": 3.69, "Rb–Ir": 3.85}, "lowest_mixture_of_other_formulas": [{"formula": "Ac2IrO6", "space_group": "P2_1/c", "share_of_atoms": 0.75, "formation_energy_eV_per_atom": -2.481, "structure_is_from": "Alexandria"}, {"formula": "RbO2", "space_group": "Immm", "share_of_atoms": 0.25, "formation_energy_eV_per_atom": -0.936, "structure_is_by_analogy": true}], "energy_above_that_mixture_meV_per_atom": 70}, "notes_on_the_results": {"notes": ["Through its 10 O, Ac shares faces with 2 Ac and 2 Ir, edges with 3 Ac, and corners with 2 Ac and 2 Ir. Through its 6 O, Ir shares faces with 4 Ac, and corners with 4 Ac. That count leaves out Rb.", "The magnetic order is undecided, since the lowest states are too close to rank with confidence.", "The run with the coupling has a gap of 0.06 eV, and the ground state has none without it, where one under 0.05 eV counts as none. The spins' common axis was held where it started, and another may be lower in energy.", "With spin–orbit coupling, Ir's spin density can point many ways within each atom, and r²SCAN has no unique form for that. The run with it takes the locally collinear form, which follows the spin's direction at each point. The gap and Ir's spin can depend strongly on that choice, and on the code. The projected form, which is the DFT code's default and takes only the spin along one axis, tends to give narrower gaps, and the multicollinear form wider ones. None is known to be the most accurate. We haven't tested this form's energies or densities of states against another code."]}, "run_times": {"relaxation_and_ground_state": ["The learned potential PET-MAD, first guess at the structure, which DFT may not use (12 atoms): 23 s on 4 vCPUs (AMD EPYC).", "r²SCAN single point, 9 runs (12 atoms): from 32 s (60 k-points, spin-polarised) to 90 s (128 k-points, spin-polarised, light settings) on 4 vCPUs (Intel Xeon), summing to 8.2 min.", "r²SCAN single point, 12 runs (spin-polarised): from 14 s (24 atoms, 63 k-points, light settings) to 3.6 min (24 atoms, 288 k-points) on 16 vCPUs, summing to 9.2 min.", "r²SCAN relaxation, 2 runs (spin-polarised): 2.7 min (12 atoms, 216 k-points, 9 steps) and 4.2 min (24 atoms, 108 k-points, 7 steps) on 16 vCPUs (Intel Xeon).", "r²SCAN single point with band energies (24 atoms, 288 k-points, bands at 206 k-points, spin-polarised): 4.5 min on 16 vCPUs (Intel Xeon).", "r²SCAN single point (24 atoms, 70 k-points, with the density of states on a finer mesh, spin-polarised): 43 s on 16 vCPUs (Intel Xeon).", "r²SCAN+SOC single point (24 atoms, 70 k-points, with the density of states on a finer mesh): 8.3 min on 16 vCPUs (Intel Xeon).", "r²SCAN+SOC single point with band energies (24 atoms, 70 k-points, bands at 15 k-points, with a search for the band edges over many further k-points): 2.2 min on 16 vCPUs (Intel Xeon).", "Together these used 9.1 vCPU-hours."]}}